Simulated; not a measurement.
{"material": "P4/mmm CoPt(101) on Im-3m W(110)", "family": "joints between two conductors", "design": {"substrate": "W", "film": "CoPt", "fit": 1}, "method": "One abrupt interface between two stoichiometric slabs in vacuum, at 0 K, with the film strained to the substrate. Indices are on the axes of each space group's standard setting. Each crystal was relaxed beforehand in r²SCAN+rVV10 in VASP. The learned potential PET-MAD ranked its faces and endings, and with D3 chose the arrangement, and but for magnetic metals and some other magnets set the film's thinning and inner displacements and each slab's far face, which DFT holds as they are. r²SCAN+rVV10 in our DFT code (PAW, 480 eV, dipole correction) relaxed up to 6 Å on each side of the interface, and the same atoms of each slab alone, for up to three pairs of endings. The values are those of the pair with the highest work of separation less the cost of its two cuts, which is the potential's less what the bare slabs gain in DFT.", "check_against_measurements": {"summary": "The works were compared with published values for 30 pairs. The 6 pairs of solid elements, whose values rest on estimated surface energies, were 0.27 J/m² off (root mean square), but the 24 of a metal on a carbide, nitride or boride, mostly measured as liquid drops and then raised by 28% (the median by which the solid metals' calculated surface energies exceed their liquids' measured surface tensions), were 1.3 J/m² too high on average, and their differences hardly beat predicting none (1.15 against 1.26 J/m²). The work functions of 41 faces, nearly all of elements, were 0.31 eV off, and 0.11 eV too low on average. Works between other compounds, and the distance, are unchecked. About a fifth of the library was added after this comparison: most of its magnets, ordered alloys and semimetals, every crystal of over 24 atoms, and those with Pr, Nd or a noble gas.", "properties": {"work of separation": {"bar": "missed, with an error in a change of 1.18 J/m², against a bar of 0.45 and 1.44 for predicting no change", "least_change_taken_as_resolved": "1.45 J/m²"}, "contact potential": {"bar": "missed, with an error in a change of 0.41 eV, against a bar of 0.30 and 0.82 for predicting no change", "least_change_taken_as_resolved": "0.45 eV"}}}, "warnings": ["Nothing tests how far the two crystals would react in time, or whether this interface could be grown. Other faces, endings or oxygen contents can give very different values."], "substrate": {"formula": "W", "space_group": "Im-3m", "lattice_lengths_A": [3.159, 3.159, 3.159], "face": "(110)", "cells_in_the_ending": 1, "outer_planes_before_relaxing": "W, W at 2.2 Å", "bare_work_function_eV": 5.0}, "film": {"formula": "CoPt", "space_group": "P4/mmm", "lattice_lengths_A": [2.672, 2.672, 3.711], "face": "(101)", "cells_in_the_ending": 1, "outer_planes_before_relaxing": "CoPt, CoPt at 2.2 Å", "on_the_relaxed_bare_face": "each element's outermost atom lies at a depth of 0.0 Å for Pt and 0.1 Å for Co", "note": "The lattice lengths are the unstrained crystal's, and the bare levels the strained film's.", "bare_work_function_eV": 5.21}, "fit": "3 cells of CoPt(101) on 5 of W(110), with [11-1] along [1-13], in 35.3 Å² and 66 atoms; the film is strained by −0.3% and −3.5% in the plane and +2.1% along its normal", "values": {"work_of_separation_J_per_m2": 5.09, "shortest_distance_across_A": 2.45, "contact_potential_eV": 0.21}, "standard_errors": {}, "definitions": {"work_of_separation_J_per_m2": "The energy to part the interface into two relaxed slabs, with the film still strained.", "shortest_distance_across_A": "The shortest distance between an atom of the substrate and one of the film.", "contact_potential_eV": "The film's work function less the substrate's, on the bare faces that join."}, "search": ["the learned potential PET-MAD, with D3's dispersion, relaxed 32 placings, and has a work of separation of 5.82 J/m² for this one", "CoPt ends, before relaxing and in one cell of its face, in CoPt, CoPt at 2.2 Å", "CoPt's (101) is (111) on the fcc-like axes that are often used for it", "the potential has no spin, and was given Ni in place of Co", "in the search, ferromagnetic CoPt kept its bulk's structure throughout"], "other_endings": [], "bonding": "shortest distance across 2.45 Å (Co–W, the film's atom first); contacts within 1.17 times their covalent radii and 0.7 Å of both atoms' shortest: Co–W 11.3 per nm² at 2.45–2.68 Å, Pt–W 28.3 per nm² at 2.62–3.12 Å", "structure": {"cell_A": [[0.912, 5.158, 0.0], [-6.383, 2.579, 0.0], [0.0, 0.0, 38.4]], "symbols": "W W W W W W W W W W W W W W W W W W W W W W W W W W W W W W Co Pt Co Pt Co Pt Co Pt Co Pt Co Pt Co Pt Co Pt Co Pt Co Pt Co Pt Co Pt Co Pt Co Pt Co Pt Co Pt Co Pt Co Pt", "substrate_atoms": 30, "positions_from_the_learned_potential_A": [[-2.73, 3.87, 7.01], [-3.65, 2.58, 9.16], [-2.74, 3.87, 11.39], [-3.65, 2.58, 13.63], [-2.73, 3.87, 15.86], [-3.65, 2.58, 18.04], [-3.65, 6.45, 7.01], [-4.56, 5.16, 9.16], [-3.65, 6.45, 11.39], [-4.56, 5.16, 13.63], [-3.65, 6.46, 15.86], [-4.56, 5.22, 18.07], [-5.47, 3.87, 7.01], [-6.38, 2.58, 9.16], [-5.47, 3.87, 11.39], [-0.0, 0.0, 13.63], [-5.47, 3.88, 15.87], [-0.0, 0.02, 18.1], [0.0, 3.87, 7.01], [-0.91, 2.58, 9.16], [0.0, 3.87, 11.39], [-0.91, 2.58, 13.63], [-0.0, 3.87, 15.86], [-0.91, 2.55, 18.1], [-1.82, 1.29, 7.01], [-1.82, 5.16, 9.16], [-1.82, 1.29, 11.39], [-1.82, 5.16, 13.63], [-1.82, 1.28, 15.86], [-1.83, 5.1, 18.07], [-3.32, 1.66, 31.39], [-5.29, 3.38, 31.39], [-3.84, 3.13, 29.17], [-3.38, 5.71, 29.17], [-4.36, 4.6, 26.96], [-4.81, 2.02, 26.96], [-3.35, 1.77, 24.75], [-5.33, 3.49, 24.75], [-3.87, 3.23, 22.53], [-3.42, 5.81, 22.53], [-1.96, 5.56, 20.32], [-4.85, 2.12, 20.32], [-4.84, 5.96, 31.39], [-0.43, 5.1, 31.39], [-5.36, 7.43, 29.17], [-5.81, 4.85, 29.17], [-0.4, 1.16, 26.96], [0.05, 3.74, 26.96], [-4.87, 6.06, 24.75], [-0.47, 5.2, 24.75], [-5.39, 7.53, 22.53], [-5.85, 4.95, 22.53], [-4.39, 4.7, 20.32], [0.02, 3.84, 20.32], [-0.89, 2.52, 31.39], [-2.86, 4.24, 31.39], [-1.4, 3.99, 29.17], [-1.86, 1.41, 29.17], [-1.92, 5.46, 26.96], [-2.38, 2.88, 26.96], [-0.92, 2.63, 24.75], [-2.9, 4.35, 24.75], [-1.44, 4.09, 22.53], [-1.9, 1.51, 22.53], [-0.44, 1.26, 20.32], [-2.42, 2.98, 20.32]], "relaxed_positions_A": [[-2.73, 3.87, 7.01], [-3.65, 2.58, 9.16], [-2.74, 3.87, 11.39], [-3.64, 2.58, 13.62], [-2.73, 3.87, 15.85], [-3.64, 2.59, 18.02], [-3.65, 6.45, 7.01], [-4.56, 5.16, 9.16], [-3.65, 6.45, 11.39], [-4.56, 5.16, 13.62], [-3.64, 6.44, 15.86], [-4.56, 5.19, 18.12], [-5.47, 3.87, 7.01], [-6.38, 2.58, 9.16], [-5.47, 3.87, 11.39], [0.01, -0.0, 13.62], [-5.46, 3.88, 15.84], [0.02, 0.03, 18.05], [0.0, 3.87, 7.01], [-0.91, 2.58, 9.16], [0.0, 3.87, 11.39], [-0.91, 2.58, 13.62], [0.0, 3.87, 15.86], [-0.91, 2.53, 18.05], [-1.82, 1.29, 7.01], [-1.82, 5.16, 9.16], [-1.82, 1.29, 11.39], [-1.82, 5.16, 13.62], [-1.82, 1.28, 15.84], [-1.81, 5.11, 18.14], [-3.36, 1.76, 31.37], [-5.34, 3.48, 31.37], [-3.88, 3.23, 29.16], [-3.42, 5.81, 29.16], [-4.4, 4.7, 26.94], [-4.85, 2.12, 26.94], [-3.37, 1.78, 24.8], [-5.35, 3.52, 24.73], [-3.9, 3.23, 22.57], [-3.44, 5.84, 22.61], [-1.92, 5.52, 20.56], [-4.82, 1.99, 20.28], [-4.88, 6.06, 31.37], [-0.47, 5.2, 31.37], [-5.4, 7.53, 29.16], [-5.86, 4.95, 29.16], [-0.45, 1.26, 26.94], [0.01, 3.84, 26.94], [-4.9, 6.09, 24.77], [-0.49, 5.24, 24.74], [-5.4, 7.55, 22.53], [-5.87, 5.0, 22.53], [-4.36, 4.54, 20.5], [0.03, 3.8, 20.19], [-0.93, 2.62, 31.37], [-2.91, 4.34, 31.37], [-1.45, 4.09, 29.16], [-1.9, 1.51, 29.16], [-1.97, 5.56, 26.94], [-2.42, 2.98, 26.94], [-0.92, 2.66, 24.79], [-2.91, 4.37, 24.75], [-1.44, 4.13, 22.54], [-1.92, 1.57, 22.61], [-0.43, 1.22, 20.34], [-2.38, 2.95, 20.32]], "largest_force_eV_per_A": 0.054}, "run_times": ["structure search with the learned potential PET-MAD and D3 (66 atoms): 80 s on 16 vCPUs (Intel Xeon).", "r²SCAN+rVV10 relaxation of a slab in our DFT code, 3 runs (30 to 66 atoms): 99 to 1,125 s each on 16 vCPUs (AMD EPYC, Intel Xeon).", "r²SCAN+rVV10 single point of a slab in our DFT code, 3 runs (30 to 66 atoms): 70 to 591 s each on 16 vCPUs (AMD EPYC)."]}